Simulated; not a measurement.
{"formula": "Nd2(CN2)3", "space_group": "C2/m", "property": "band gap", "method": {"name": "HSE06, without phonons or spin–orbit coupling", "program": "our DFT code", "known_error": "In our tests on six semiconductors with 4f electrons in the core, HSE06's gap was narrower than the measured one, mostly an edge of absorption, by 0.35 eV on average and by up to 0.6."}, "notes": ["HSE06's band edges were sought on its k-mesh, at points where the ground state's bands lie at or near their edges, and where its own levels pointed to a narrower gap. So a place that symmetry doesn't fix is usually taken from those bands, and is only rough.", "Real 4f levels can lie within the gap, and absorb light below it.", "Coordinates of k are in the reciprocal axes of the conventional cell.", "The remaining notes are on the crystal's structure and ground state.", "Nd is calculated as trivalent, with its 4f electrons held in the core, so their moment and levels are left out. Its PAW file is pslibrary's, regenerated with an added f projector that was set by agreement with VASP."], "caution": "The crystal's structure or ground state is in some doubt; see the notes after the results.", "values": {"band_gap_eV": 3.57, "gap_type": "indirect", "valence_top_at": "zone-boundary point k = (1, 0, 0)", "conduction_bottom_at": "near k = (1, 0.36, 0)", "least_direct_gap_eV": 3.69, "least_direct_gap_at": "near k = (1, 0.36, 0)"}, "structure": {"cell": {"a": 14.833, "b": 3.969, "c": 5.326, "beta": 96.22}, "sites": [["Nd", "4i", 0.1348, 0, 0.5731], ["C", "2a", 0, 0, 0], ["C", "4i", 0.3278, 0, 0.9046], ["N", "4i", 0.011, 0, 0.231], ["N", "4i", 0.3107, 0, 0.6714], ["N", "4i", 0.3418, 0, 0.1328]], "relaxed_in": "r²SCAN", "starting_structure": "a calculated one, made by putting other elements into a structure from the Materials Project or the Crystallography Open Database and relaxing it with the learned potential PET-OMat"}, "ground_state": {"method": "r²SCAN", "program": "our DFT code", "energy_above_hull_meV_per_atom": 0, "band_gap_eV": 2.8, "magnetic_order_without_4f_moments": "none"}, "notes_on_the_results": {"notes": ["The remaining notes are on the crystal's structure and ground state.", "Learned potentials relaxed some other structures of this formula and put them higher, and DFT didn't calculate them, so one may still be lower."]}, "run_times": {"this_property": ["Our DFT code, HSE06 single point with band energies (11 atoms, 72 k-points, bands at 4 k-points): 49 s on 16 vCPUs (Intel Xeon 6975P-C)."]}}